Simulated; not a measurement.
{"formula": "C24H16Cl4Cu2FeN8", "space_group": "P-1", "property": "relaxed structure and formation energy", "method": {"name": "r²SCAN+rVV10", "program": "dft", "known_error": "On molecular and organic crystals with hydrogen in our tests, none with a Hubbard U, it put 14 formation energies 0.1 eV per atom below their measured enthalpies, and made volumes 5% too small, on average. Its competing phases and elements may have used one too. Put on one zero, their energies agreed within 0.13 meV per atom in nine of ten, but about one magnetic run in fifty ended in another state."}, "notes": ["The hull is built from a list of measured and predicted phases of these elements, in the same method. Most of those were relaxed by a learned potential and then loosely by DFT, which in a few left the potential's cell as it was.", "In our tests the cohesive energies of 22 transition metals missed by 0.4 eV per atom on average, and a compound carries its elements' errors in proportion.", "The formation energy leaves out zero-point energy, which matters with so much hydrogen.", "An organic compound can lie far above the hull and still keep, since its bonds change only over high barriers.", "The groups are judged by their atoms' distances, and leave out bonds to metals.", "A label such as C1 counts that element's sites, in the structure's order.", "Our list of phases has no other structure of this formula, so none was compared.", "r²SCAN+rVV10 puts Cu's and Ag's filled d levels too high, so such a compound's gap is typically 0.6 to 1.1 eV too narrow, and can close."], "caution": "Some of these results are doubtful; see the notes after them.", "structure": {"cell": {"a": 7.585, "b": 8.183, "c": 10.012, "alpha": 92.59, "beta": 90.1, "gamma": 87.82}, "sites": [["Cu", "2i", 0.4836, 0.2939, 0.8181], ["Fe", "1a", 0, 0, 0], ["C", "2i", 0.023, 0.4548, 0.2158], ["C", "2i", 0.0052, 0.6696, 0.8792], ["C", "2i", 0.0555, 0.1313, 0.2723], ["C", "2i", 0.0744, 0.4152, 0.3437], ["C", "2i", 0.0881, 0.2507, 0.3713], ["C", "2i", 0.2754, 0.1882, 0.853], ["C", "2i", 0.3029, 0.8036, 0.1268], ["C", "2i", 0.407, 0.7305, 0.6123], ["C", "2i", 0.4101, 0.5692, 0.6492], ["C", "2i", 0.466, 0.3566, 0.1479], ["C", "2i", 0.4641, 0.8532, 0.7002], ["C", "2i", 0.4728, 0.1925, 0.1764], ["N", "2i", 0.0136, 0.1709, 0.1472], ["N", "2i", 0.1651, 0.1152, 0.902], ["N", "2i", 0.1866, 0.878, 0.079], ["N", "2i", 0.4749, 0.5258, 0.7676], ["H", "2i", -0.0062, 0.4182, 0.8095], ["H", "2i", 0.0433, 0.6443, 0.9803], ["H", "2i", 0.067, 0.0025, 0.2917], ["H", "2i", 0.1038, 0.5095, 0.4187], ["H", "2i", 0.3607, 0.4726, 0.5834], ["H", "2i", 0.4101, 0.3966, 0.0544], ["H", "2i", 0.4265, 0.1021, 0.1036], ["H", "2i", 0.46, 0.9799, 0.6732], ["Cl", "2i", 0.1516, 0.1938, 0.5294], ["Cl", "2i", 0.3339, 0.7747, 0.4533]], "relaxed_in": "r²SCAN+rVV10", "before_relaxation": {"source": "a measured one from the Crystallography Open Database", "space_group": "P-1", "cell": {"a": 8.258, "b": 8.358, "c": 10.205, "alpha": 89.64, "beta": 87.83, "gamma": 88.95}, "sites": [["Cu", "2i", 0.499, 0.2938, 0.8238], ["Fe", "1a", 0, 0, 0], ["C", "2i", 0.0125, 0.4607, 0.2212], ["C", "2i", 0.0165, 0.6598, 0.8653], ["C", "2i", 0.0587, 0.148, 0.282], ["C", "2i", 0.0694, 0.4219, 0.3417], ["C", "2i", 0.0903, 0.2643, 0.3719], ["C", "2i", 0.293, 0.1969, 0.8528], ["C", "2i", 0.2967, 0.7961, 0.129], ["C", "2i", 0.4059, 0.7311, 0.6182], ["C", "2i", 0.4176, 0.5729, 0.6578], ["C", "2i", 0.4557, 0.3554, 0.1562], ["C", "2i", 0.4598, 0.8496, 0.6977], ["C", "2i", 0.4699, 0.1947, 0.1873], ["N", "2i", 0.0079, 0.1845, 0.1616], ["N", "2i", 0.179, 0.133, 0.8897], ["N", "2i", 0.1849, 0.8614, 0.0914], ["N", "2i", 0.4878, 0.53, 0.7684], ["H", "2i", 0.0063, 0.4329, 0.8018], ["H", "2i", 0.055, 0.6319, 0.947], ["H", "2i", 0.0728, 0.041, 0.3052], ["H", "2i", 0.0931, 0.501, 0.4014], ["H", "2i", 0.3752, 0.4942, 0.6058], ["H", "2i", 0.4048, 0.3848, 0.0797], ["H", "2i", 0.4324, 0.1176, 0.1312], ["H", "2i", 0.4489, 0.9569, 0.6742], ["Cl", "2i", 0.1571, 0.2068, 0.5253], ["Cl", "2i", 0.3234, 0.7745, 0.4683]]}}, "values": {"formation_energy_eV_per_atom": 0.019, "energy_above_hull_meV_per_atom": 336, "cohesive_energy_eV_per_atom": 5.06, "band_gap_eV": 1.77, "gap_is_direct": false, "least_direct_gap_eV": 1.79, "density_g_per_cm3": 1.98, "volume_Å3_per_atom": 11.28, "magnetic_order": "none", "covalent_groups_of_non_metals_per_formula_unit": {"C5H4ClN": 4, "CN": 4}, "dimensions_of_bonding": 1, "is_polar": false, "nearest_neighbours_Å": {"C–H": 1.08, "C–N": 1.17, "C–C": 1.38, "C–Cl": 1.73, "Cu–C": 1.87, "Fe–N": 1.89}, "neighbours": {"Cu": "2 C at 1.87 Å and 1 N at 1.98 Å [CuC₂N trigonal plane]", "Fe": "6 N (2 at 1.89, 2 at 1.90 and 2 at 1.99 Å) [FeN₆ octahedron]", "C1, C4, C11 and C12": "1 H at 1.08 Å and 2 C at 1.38 to 1.39 Å (C–C–C 118 to 119°)", "C2, C3, C9 and C10": "1 H at 1.08 to 1.09 Å, 1 N at 1.34 to 1.35 Å and 1 C at 1.38 to 1.39 Å (N–C–C 121 to 123°)", "C5 and C8": "2 C at 1.39 Å (121° apart) and 1 Cl at 1.73 Å", "C6 and C7": "1 N at 1.17 Å and 1 Cu at 1.87 Å (N–C–Cu 164 to 169°)", "N1": "2 C at 1.34 and 1.35 Å (118° apart) and 1 Fe at 1.99 Å", "N2 and N3": "1 C at 1.17 Å and 1 Fe at 1.89 to 1.90 Å (C–N–Fe 174 to 179°)", "N4": "2 C at 1.34 Å (118° apart) and 1 Cu at 1.98 Å", "H1, H2, H3, H4, H5, H6, H7 and H8": "1 C at 1.08 to 1.09 Å", "Cl1 and Cl2": "1 C at 1.73 Å"}, "lowest_mixture_of_other_formulas": [{"formula": "NH4Cl", "space_group": "P-43m", "share_of_atoms": 0.436, "formation_energy_eV_per_atom": -0.706, "structure_is_from": "the Materials Project"}, {"formula": "C", "share_of_atoms": 0.436}, {"formula": "N2", "space_group": "P4_2/mnm", "share_of_atoms": 0.054, "formation_energy_eV_per_atom": -0.047, "structure_is_from": "the Materials Project"}, {"formula": "FeN", "space_group": "F-43m", "share_of_atoms": 0.036, "formation_energy_eV_per_atom": -0.187, "structure_is_from": "the Materials Project"}, {"formula": "Cu", "share_of_atoms": 0.036}], "energy_above_that_mixture_meV_per_atom": 336}, "measured": ["Measured at an unlisted temperature: a = 8.258 Å, b = 8.358 Å, c = 10.205 Å, α = 89.64°, β = 87.83° and γ = 88.95° (Inorganic Chemistry, 2009; COD 4301898). The relaxed volume is 11.8% smaller. In the measured cell, the relaxed fractional coordinates put every atom but H within 0.23 Å of its measured place, and every H within 0.37 Å. A measured place of H is often rough, above all where it was found with X-rays, which hardly see H and put it too near the atom that it is bonded to. One Fe atom's 6 nearest N in the measured crystal lie at a mean of 2.18 Å, and in the relaxed one the same atoms lie at a mean of 1.93 Å. One C atom's nearest N in the measured crystal lies at 1.14 Å, and in the relaxed one those two lie 1.17 Å apart. Either the calculation or the measurement may be at fault, since published coordinates are often much less sure than the cell."], "notes_on_the_results": {"notes": ["DFT reaches this structure both by itself and after a learned potential has taken the relaxation's first steps. No distortion of lower symmetry was looked for, except any that an order of spins or orbitals brings, so the crystal may be unstable against one.", "Its volume ends 12% smaller and its cell's a ends 8% shorter than in the measured structure from which it began. The calculation leaves out thermal and zero-point expansion.", "An atom of Fe has a shortest bond of 1.89 Å, against 2.14 in the starting structure. So it may have ended in a lower spin state than the real crystal's, and then the structure, moments and gap aren't the real one's.", "The strongest bonds, judged by their lengths, form chains, and the shortest contact between those is H–H at 2.21 Å. Between atoms other than H it is Cu–Cl at 3.07 Å.", "The formation energy is relative to fcc Cu, ferromagnetic bcc Fe, graphite, N₂ molecules, H₂ molecules and Cl₂ molecules.", "No moments survive from a start with parallel spins.", "The band gap is indirect, from a point near k = (−0.33, 0.2, 0.13) to the zone-boundary point k = (0, 0, 0.5). The least direct gap lies at the zone-boundary point k = (0, 0, 0.5). Here k is in the reciprocal axes of the conventional cell."]}, "run_times": {"relaxation_and_ground_state": ["The learned potential PET-OMat, first guess at the structure, which DFT may not use (55 atoms): 19 s on 4 vCPUs (Intel Xeon).", "r²SCAN+rVV10 single point, 30 runs: from 12 s (55 atoms, 24 k-points, light settings) to 2.1 min (110 atoms, 32 k-points, spin-polarised, light settings) on 16 vCPUs, summing to 27 min.", "r²SCAN+rVV10 relaxation, 18 runs: from 21 s (55 atoms, 36 k-points, 2 steps) to 5.3 min (110 atoms, 16 k-points, spin-polarised, 12 steps) on 16 vCPUs, summing to 35 min.", "r²SCAN+rVV10 single point with band energies, 3 runs (55 atoms, 20 k-points): from 20 s (bands at 15 k-points) to 38 s (bands at 95 k-points) on 16 vCPUs (AMD EPYC), summing to 87 s.", "Together these used 17 vCPU-hours."]}}